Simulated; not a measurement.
{"material": "amorphous Co₆₆Fe₂₂B₁₂", "nominal_atomic_percent": {"B": 12.0, "Co": 66.0, "Fe": 22.0}, "how_its_cells_were_made": "The learned potential PET-OMat-S 1.0 cooled 4 melts of about 100 atoms (starting temperature 2700 to 2900 K) at 74 to 81 K/ps, with its pressure corrected to DFT's, to 45% of their starting temperature, and then to 300 K in a few ps. VASP, in r²SCAN at one k-point, with collinear spin from a ferromagnetic start, then relaxed each glass's atoms and volume at 0 K. So fast a quench leaves more disorder than a real glass has, and the composition may really crystallise or unmix.", "cell": "Number 2 of 4. One cell's values scatter about the glass's.", "atoms_in_the_cell": {"B": 12, "Co": 66, "Fe": 22}, "structure": {"method": "A learned potential's quench, relaxed in r²SCAN by VASP.", "cubic_cell_side_angstrom": 10.166, "positions_angstrom": {"B": [[8.45, 6.88, 2.19], [10.07, 0.33, 5.6], [2.98, 9.43, 7.5], [7.87, 0.09, 7.55], [7.05, 9.26, 4.52], [6.26, 8.41, 0.51], [5.21, 5.7, 0.58], [2.5, 7.38, 1.79], [8.3, 1.99, 8.35], [1.95, 0.98, 2.1], [3.91, 6.72, 4.51], [5.25, 6.48, 5.71]], "Co": [[1.58, 0.08, 8.75], [8.22, 8.47, 0.79], [6.0, 1.79, 2.2], [8.58, 8.15, 8.21], [1.71, 4.22, 6.16], [4.07, 6.11, 8.97], [0.24, 6.18, 8.12], [9.99, 1.91, 9.7], [6.88, 3.26, 4.48], [8.37, 0.18, 9.48], [8.6, 9.28, 5.84], [6.58, 6.79, 9.49], [6.21, 1.33, 8.3], [5.73, 5.68, 7.52], [3.46, 4.31, 0.18], [4.12, 0.05, 5.98], [4.19, 3.66, 7.87], [2.04, 6.83, 3.65], [4.58, 2.67, 3.98], [9.07, 6.98, 6.09], [1.78, 9.17, 2.84], [3.44, 6.01, 6.55], [2.38, 7.68, 8.32], [9.74, 3.51, 7.7], [0.92, 4.04, 9.98], [1.81, 6.4, 0.13], [6.86, 7.59, 6.65], [8.32, 0.83, 1.65], [8.96, 9.04, 3.11], [3.91, 5.98, 2.12], [8.73, 4.09, 9.66], [7.22, 2.44, 10.13], [5.58, 5.68, 3.84], [1.84, 2.69, 3.81], [0.57, 8.65, 7.11], [4.01, 0.34, 1.72], [0.53, 2.56, 1.77], [0.58, 8.67, 4.78], [7.47, 7.35, 4.15], [4.6, 8.1, 7.32], [5.37, 0.46, 4.06], [0.62, 4.67, 4.03], [9.71, 5.0, 1.76], [2.98, 0.61, 4.0], [6.37, 9.95, 6.3], [2.16, 4.94, 8.28], [7.15, 5.43, 5.66], [3.11, 2.41, 5.83], [8.11, 5.67, 7.93], [0.43, 2.31, 5.72], [5.3, 8.28, 4.86], [1.63, 2.48, 7.94], [5.01, 4.27, 5.76], [9.21, 4.55, 5.74], [0.28, 8.4, 9.54], [6.32, 6.95, 1.93], [9.75, 6.69, 3.84], [7.37, 5.17, 0.97], [1.79, 0.41, 6.25], [7.07, 3.56, 7.42], [8.03, 3.12, 2.01], [5.5, 4.08, 1.98], [5.9, 4.3, 9.45], [9.81, 0.76, 7.54], [9.32, 2.87, 3.83], [4.16, 9.77, 9.27]], "Fe": [[7.95, 5.08, 3.4], [4.73, 2.26, 10.15], [4.03, 8.35, 2.96], [1.87, 4.8, 2.01], [0.34, 7.58, 1.73], [3.69, 1.36, 7.93], [4.3, 7.73, 0.44], [0.28, 0.76, 3.59], [1.18, 6.45, 5.91], [5.57, 2.02, 6.14], [3.38, 2.72, 2.03], [6.43, 9.26, 2.49], [3.21, 4.69, 4.21], [2.81, 8.34, 5.54], [0.23, 0.02, 1.06], [7.77, 0.98, 3.95], [2.33, 9.1, 0.55], [9.13, 6.42, 10.09], [8.2, 1.91, 6.11], [2.25, 1.73, 0.07], [6.16, 0.27, 0.42], [6.37, 9.02, 8.64]]}}, "density": {"method": "The volume that VASP's r²SCAN gave after the learned potential's quench.", "known_error": "Against 31 measured amorphous metals it was 3% high on average, and its root-mean-square error in a change was 9%.", "g_per_cm3": 8.29}}